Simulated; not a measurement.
{"formula": "Mn6N", "space_group": "C2/m", "property": "surface energy and work function", "of": {"face": "(0 0 1)", "terminations": ["N, with 3 Mn at 1.16 Å beneath it as cut", "3 Mn, with 3 Mn at 2.16 Å beneath it as cut"]}, "method": {"name": "r²SCAN on a slab", "program": "dft", "known_error": "In our r²SCAN tests on four faces of Fe and Ni, work functions were 0.25 to 1.0 eV too low, and Fe's mean surface energy matched measurement; other magnets' are untested."}, "notes": ["The slab was started in the crystal's magnetic order, and no other was tried at the face.", "The surface stress is rough: in our test on one face of a metal, it went from 0.8 to 1.9 N/m with the mesh and the thickness.", "The moments are sizes, for each element's outermost atoms, however deep those lie. Each is within a sphere whose radius is about 0.4 of its atom's shortest bond, so a change in that bond at the face changes the value by that alone.", "The cut breaks 43.8 Mn–Mn (2.81 to 2.87 Å) and 14.6 Mn–N (1.95 to 2.04 Å) bonds per nm², for the two new faces together.", "The slab's two sides differ, so its energy and stress are their means, and any pair of numbers is in the order of the terminations.", "The slab is bare and stoichiometric. A learned potential (PET-OMat) chose its cut and starting positions, from which r²SCAN relaxed it, with its middle held. A reconstruction may have been missed, and no other thickness was tried.", "The remaining notes are on the crystal's structure and ground state.", "r²SCAN can give a metal moments that are too large, or that the real one lacks, and can choose the wrong order.", "r²SCAN's large moments on Mn made several metals' volumes over 5% too large in our tests."], "caution": "The crystal's structure or ground state is in some doubt; see the notes after the results.", "values": {"mean_surface_energy_J_per_m2": 1.71, "work_function_eV": [5.02, 4.5], "mean_tensile_surface_stress_averaged_over_directions_N_per_m": 1.0, "outer_atoms_move_out_from_slab_middle_A": [{"N": -0.27}, {"Mn": 0.03}], "moment_within_spheres_of_topmost_atoms_μB": [{"Mn": {"least": 2.61, "greatest": 3.11}}, {"Mn": 4.05}], "their_moment_within_spheres_in_the_crystal_μB": [{"Mn": 3.23}, {"Mn": 3.23}]}, "structure": {"cell": {"a": 4.735, "b": 8.684, "c": 4.486, "beta": 92.25}, "sites": [["Mn", "4i", 0.3173, 0, 0.7375], ["Mn", "8j", 0.188, 0.1669, 0.2582], ["N", "2a", 0, 0, 0]], "relaxed_in": "r²SCAN", "starting_structure": "a calculated one, made by putting other elements into a structure from the Materials Project or the Crystallography Open Database and relaxing it with the learned potential PET-OMat", "slab": {"atoms": 42, "thickness_A": 13.4, "surface_cell": {"a": 4.74, "b": 8.68, "gamma": 90.0}}}, "ground_state": {"method": "r²SCAN", "program": "dft", "energy_above_hull_meV_per_atom": 6, "magnetic_order": "antiferromagnetic"}, "notes_on_the_results": {"notes": ["Another cut of this face gives 1.74 J/m².", "The remaining notes are on the crystal's structure and ground state.", "The crystal's relaxation began in space group P-31m with 7 atoms in the primitive cell, and didn't keep that symmetry.", "A non-collinear magnetic order, of which none was calculated, is likely to be lower."]}, "run_times": {"this_property": ["The learned potential PET-OMat, first guess at the structure, which DFT may not use (14 atoms): 17 s on 4 vCPUs (Intel Xeon).", "The learned potential PET-OMat, screening and relaxations of candidate slabs, 3 runs (at most 96 atoms): from 51 s (1 face) to 3.4 min (13 faces) on 16 vCPUs, summing to 5.8 min.", "r²SCAN relaxation in a fixed cell, 5 runs (spin-polarised, cell with vacuum): from 2.2 min (42 atoms, 40 k-points, 7 steps) to 4.4 min (70 atoms, 18 k-points, 7 steps) on 16 vCPUs, summing to 15 min.", "r²SCAN single point, 9 runs (spin-polarised): from 47 s (14 atoms, 1,260 k-points) to 4.4 min (14 atoms, 1,395 k-points) on 16 vCPUs (AMD EPYC), summing to 23 min.", "Together these used 12 vCPU-hours.", "These runs were for 5 cuts of its faces together."]}}